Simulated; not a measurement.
{"formula": "Cd2ZnSe2S", "space_group": "Cmc2_1", "property": "point defect", "of": {"defect": "Li on Zn's site"}, "method": {"name": "r²SCAN+rVV10 supercell at one k-point, searched from several starting structures in PBEsol, corrected for its size, and set against HSE06's band edges", "program": "VASP 6.6.1, with our DFT code for the band edges and the permittivity, and pydefect 0.10.1 for the correction", "known_error": "Twenty-four acceptors' levels were 0.26 eV from measured ones on average, and mostly too deep; formation energies were 0.5 eV off for Schottky and Frenkel pairs, nearly all in halides, and a like calculation of neutral oxygen vacancies was 0.8 eV off."}, "notes": ["Charges from +1 to −1 were calculated, in a supercell of 48 atoms whose images lie 9.8 Å apart. There, at one mean-value k-point, away from Γ, VASP relaxed ten defect structures with PBEsol, and then, with r²SCAN+rVV10, the best at each charge that the defect held. A relaxation stops, often at its first step in the second functional, once it is predicted to gain under 4 meV more in the first or 8 meV in the second, and that gain is counted. One that runs out of steps may have up to 50 meV left. The size correction (after Kumagai and Oba) uses a static permittivity of 9.2 to 9.8 by axis.", "Only the nearest neighbours are listed, so longer bonds may be left out.", "The remaining notes are on the crystal's structure and ground state.", "The gap in r²SCAN+rVV10 is typically 20 to 30% too narrow, by our tests."], "caution": "Some of these results are doubtful; see the notes after them.", "values": {"host_band_gap_eV": 2.03, "stable_charges": [0, -1], "transition_levels": [{"charges": "0/-1", "above_valence_band_eV": 0.09, "below_conduction_band_eV": 1.93, "kind": "shallow acceptor"}], "formation_energy_with_fermi_level_at_valence_band_top_eV": {"0": 1.09, "-1": 1.18}, "formation_energy_with_fermi_level_in_mid_gap_eV": 0.17, "growth_for_these_energies": {"favours_the_defect": "most", "chemical_potentials_from_elements_at_0_K_eV": {"Li": -2.21, "Zn": -1.83}, "in_equilibrium_with": ["the phases into which the crystal would decompose, in its place", "elemental Se", "solid CdSe from the Materials Project", "solid ZnS from the Materials Project", "solid CdS from the Materials Project", "solid Li₂S from the Materials Project"]}}, "structure": {"cell": {"a": 12.505, "b": 7.166, "c": 6.708}, "sites": [["Cd", "8b", 0.1588, 0.1754, 0], ["Zn", "4a", 0, 0.3515, 0.4833], ["Se", "8b", 0.1557, 0.1793, 0.6059], ["S", "4a", 0, 0.3563, 0.1348]], "relaxed_in": "r²SCAN+rVV10", "starting_structure": "a calculated one from the Alexandria database"}, "ground_state": {"method": "r²SCAN+rVV10", "program": "our DFT code", "energy_above_hull_meV_per_atom": 22, "magnetic_order": "none"}, "notes_on_the_results": {"notes": ["Aligned by the mean electrostatic potential, HSE06's valence-band top lies 0.32 eV below r²SCAN+rVV10's, and its conduction-band bottom 0.25 eV above r²SCAN+rVV10's, whose gap is 1.46 eV with the supercell's settings. Unless it is said below, a deep level stays put while those edges move, so its depth changes by that edge's shift.", "The level (0/−1) is shallow: no deeper state of its hole was found by a search that began in PBEsol, and a hydrogen-like model with a calculated band mass of 0.6 free-electron masses binds it by roughly 0.092 eV.", "At a charge of −1, it has 2 S at 2.38 Å and 2 Se at 2.48 Å, where Zn had 2 S at 2.33 Å and 2 Se at 2.45 Å.", "These energies put the crystal 22 meV per atom above its competing phases of other formulas, which is within the functional's error, so it is taken as level with them, which narrows the chemical potentials' range or fixes them.", "With the Fermi level at the valence-band top, the formation energy is 1.92 eV at a charge of +1. By these runs that charge is never stable, and in a larger cell the defect may not keep it.", "With the Fermi level less than 0.84 eV below the conduction-band bottom its energy is below zero, so it would form until it had pushed the Fermi level back."]}, "run_times": {"this_property": ["Our DFT code, r²SCAN single point, 2 runs (12 atoms): 9 s (36 k-points) and 20 s (128 k-points) on 4 vCPUs (AMD EPYC).", "Our DFT code, r²SCAN single point with band energies, 3 runs (12 atoms, 36 k-points): from 10 s (bands at 4 k-points) to 27 s (bands at 57 k-points) on 4 vCPUs (AMD EPYC), summing to 47 s.", "Our DFT code, HSE06 single point (12 atoms, 36 k-points): 69 s on 16 vCPUs (AMD EPYC).", "Our DFT code, r²SCAN single point with band energies (12 atoms, 64 k-points, bands at 4 k-points): 20 s on 4 vCPUs (AMD EPYC).", "Our DFT code, r²SCAN DFPT Γ-point phonons, permittivity and Born charges with their ground state (12 atoms, 72 k-points, 6×6×6 k-mesh for the density and further k-points of its own for the field's response): 2.7 min on 16 vCPUs (AMD EPYC).", "pydefect, finite-size charge corrections, 9 runs: 2 s each on 4 vCPUs, summing to 18 s.", "Its runs, timed or not, include those on the perfect crystal, and any on an element, but not those behind its hull of competing phases."]}}